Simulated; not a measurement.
{"formula": "Fe6Al2B", "space_group": "P-62m", "property": "relaxed structure and formation energy", "method": {"name": "r²SCAN", "program": "dft", "known_error": "On magnetic metals in our tests, it missed measured formation enthalpies by 0.08 eV per atom and volumes by 2% on average. Its competing phases and elements may have used one too. Put on one zero, their energies agreed within 0.13 meV per atom in nine of ten, but about one magnetic run in fifty ended in another state."}, "notes": ["A learned potential took the relaxation's first steps, and DFT finished it. No distortion of lower symmetry was looked for, except any that an order of spins or orbitals brings, so the crystal may be unstable against one.", "The hull is built from a list of measured and predicted phases of these elements, in the same method. Most of those were relaxed by a learned potential and then loosely by DFT, which in a few left the potential's cell as it was.", "In our tests the cohesive energies of 22 transition metals missed by 0.4 eV per atom on average, and a compound carries its elements' errors in proportion.", "The states at the Fermi level are averaged over about 0.1 eV.", "A label such as Fe1 counts that element's sites, in the structure's order.", "The formation energy is relative to ferromagnetic bcc Fe, fcc Al and α-rhombohedral B.", "Our list of phases has no other structure of this formula, so none was compared.", "r²SCAN puts the magnetic metals Cr, Fe and Co too low in energy beside many of their compounds, so one that has been made can seem unstable, most of all where that element is among its competing phases. In our tests, the formation energies of CoSb, Co₂P, Zr₂Co, HfCo₂, FeGe, FeSi and Cr₃Si lay about 0.1 to 0.2 eV per atom above measured ones, but those of Pt's alloys with Cr or Fe (CrPt₃, FePt, FePt₃ and Fe₃Pt) lay about as far below.", "r²SCAN can give a metal moments that are too large, or that the real one lacks, and can choose the wrong order."], "values": {"formation_energy_eV_per_atom": -0.168, "energy_above_hull_meV_per_atom": 64, "cohesive_energy_eV_per_atom": 4.76, "band_gap_eV": 0.0, "states_at_fermi_level_per_eV_per_atom": 0.6, "unenhanced_sommerfeld_coefficient_mJ_per_K2_per_mol_of_atoms": 1.42, "density_g_per_cm3": 6.4, "volume_Å3_per_atom": 11.52, "magnetic_order": "ferromagnetic", "kind_of_order_is_decided_in_this_method": true, "net_moment_μB_per_formula_unit": 14.52, "dimensions_of_bonding": 3, "is_polar": false, "nearest_neighbours_Å": {"Fe–B": 2.11, "Fe–Al": 2.5}, "neighbours": {"Fe1": "2 B at 2.11 Å (86° apart), 2 Al at 2.50 Å and 10 Fe at 2.51 to 2.95 Å", "Fe2": "1 B at 2.33 Å, 8 Fe (4 at 2.51, 2 at 2.89 and 2 at 2.95 Å) and 4 Al at 2.52 Å", "Al": "9 Fe (3 at 2.50 and 6 at 2.52 Å) and 2 Al at 2.89 Å", "B": "9 Fe (6 at 2.11 and 3 at 2.33 Å) [BFe₉ tricapped trigonal prism]"}, "lowest_mixture_of_other_formulas": [{"formula": "Fe2Al", "space_group": "P-3m1", "share_of_atoms": 0.667, "formation_energy_eV_per_atom": -0.227, "structure_is_from": "Alexandria"}, {"formula": "Fe2B", "space_group": "I4/mcm", "share_of_atoms": 0.333, "formation_energy_eV_per_atom": -0.243, "structure_is_from": "the Materials Project"}], "energy_above_that_mixture_meV_per_atom": 64}, "structure": {"cell": {"a": 6.435, "c": 2.892}, "sites": [["Fe", "3f", 0.2391, 0, 0], ["Fe", "3g", 0.6386, 0, 0.5], ["Al", "2c", "1/3", "2/3", 0], ["B", "1b", 0, 0, 0.5]], "relaxed_in": "r²SCAN", "before_relaxation": {"source": "a calculated one from the Alexandria database", "space_group": "P-62m", "cell": {"a": 6.418, "c": 2.874}, "sites": [["Fe", "3f", 0.2375, 0, 0], ["Fe", "3g", 0.6318, 0, 0.5], ["Al", "2c", "1/3", "2/3", 0], ["B", "1b", 0, 0, 0.5]]}}, "run_times": {"relaxation_and_ground_state": ["The learned potential PET-OMat, first guess at the structure, which DFT may not use (9 atoms): 10 s on 4 vCPUs (Intel Xeon).", "r²SCAN single point, 9 runs: from 11 s (9 atoms, 128 k-points, spin-polarised) to 57 s (9 atoms, 1,088 k-points, spin-polarised) on 4 vCPUs, summing to 3.9 min.", "r²SCAN single point, 3 runs (18 atoms, spin-polarised, light settings): from 8 s (6×6×6 k-mesh) to 27 s (216 k-points) on 16 vCPUs, summing to 54 s.", "r²SCAN relaxation, 2 runs (9 atoms, spin-polarised, 5 steps): 50 s (468 k-points) and 54 s (1,088 k-points) on 4 vCPUs.", "r²SCAN relaxation (18 atoms, 198 k-points, spin-polarised, 7 steps): 18 s on 16 vCPUs (AMD EPYC).", "r²SCAN relaxation (18 atoms, 200 k-points, spin-polarised, 7 steps): 5 s on one H100 GPU.", "r²SCAN single point (9 atoms, 432 k-points, spin-polarised, light settings): 85 s on 16 vCPUs (AMD EPYC).", "r²SCAN single point with band energies (9 atoms, 1,088 k-points, bands at 186 k-points, spin-polarised): 16 s on 16 vCPUs (AMD EPYC).", "Together these used 69 vCPU-minutes and 5 s of an H100."]}}